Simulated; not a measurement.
{"formula": "Tl2BaTa2O7", "space_group": "I4/mmm", "property": "effective masses", "method": {"name": "r²SCAN without spin–orbit coupling or phonons, as the bare bands' conductivity masses, averaged over each edge's carriers at 300 K", "program": "The DFT code and BoltzTraP2 26.3.1", "known_error": "In our tests against HSE06 with spin–orbit coupling, r²SCAN's mean masses were 8% off for the electrons of 12 semiconductors and 13% off for the holes of nine, which were mostly too light."}, "notes": ["A carrier's mass is the harmonic mean over directions.", "The distance to the next band is the least at one k-point, among the states within 0.1 eV of the edge.", "Spin–orbit coupling on its heavy atoms can change the masses markedly.", "Values are capped at 50 mₑ. A heavier mass is only rough, and the interpolation's noise can make it far too light.", "Coordinates of k are in the reciprocal axes of the conventional cell.", "The remaining notes are on the crystal's structure and ground state.", "The gap in r²SCAN is typically 20 to 30% too narrow, by our tests."], "values": {"electron_mass_mₑ": 0.48, "electron_masses_by_direction_mₑ": {"in the ab plane": 0.32, "along c": "over 50"}, "electron_density_of_states_mass_mₑ": 1.1, "effective_density_of_conduction_states_at_300_K_per_cm3": 3.1e+19, "conduction_bottom_at": "Γ", "distance_to_the_next_conduction_band_eV": 0.07, "hole_mass_mₑ": 1.3, "hole_masses_by_direction_mₑ": {"in the ab plane": 0.9, "along c": 8.9}, "hole_density_of_states_mass_mₑ": 3.3, "effective_density_of_valence_states_at_300_K_per_cm3": 1.5e+20, "valence_top_at": "near k = (0.47, 0, 0.17)", "distance_to_the_next_valence_band_eV": 0.0}, "structure": {"cell": {"a": 4.001, "c": 23.264}, "sites": [["Tl", "4e", 0, 0, 0.1951], ["Ba", "2a", 0, 0, 0], ["Ta", "4e", 0, 0, 0.4066], ["O", "2b", 0, 0, 0.5], ["O", "4e", 0, 0, 0.327], ["O", "8g", 0, 0.5, 0.0861]], "relaxed_in": "r²SCAN", "starting_structure": "a calculated one, made by putting other elements into a structure from the Materials Project or the Crystallography Open Database and relaxing it with the learned potential PET-OMat"}, "ground_state": {"method": "r²SCAN", "program": "dft", "energy_above_hull_meV_per_atom": 0, "magnetic_order": "none"}, "notes_on_the_results": {"notes": ["Electrons, whose edge lies at Γ: 0.32 mₑ in the ab plane and over 100000 along c, with a harmonic mean of 0.48. Their density-of-states mass, with all bands and valleys, is 1.14 mₑ. At the edge's own wavevector, the next band lies 0.08 eV higher. Among the states within 0.1 eV of the edge, that vertical distance falls to about 0.07 eV."]}, "run_times": {"this_property": ["r²SCAN single point with band energies, 2 runs (12 atoms, 49 k-points): 7 s (bands at 1 k-point) and 11 s (bands at 40 k-points) on 4 vCPUs.", "r²SCAN single point with band energies, 5 runs (12 atoms, 49 k-points): from 11 s (bands at 162 k-points) to 16 s (bands at 320 k-points) on 16 vCPUs, summing to 71 s.", "BoltzTraP2, band interpolation and Boltzmann transport (12 atoms, 4 bands, 667 irreducible k-points): 14 s on 4 vCPUs (Intel Xeon).", "Together these used 21 vCPU-minutes."]}}